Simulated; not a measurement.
{"formula": "Ta4CoNi", "space_group": "I422", "property": "orbital make-up of the electronic states", "method": {"name": "r²SCAN, with Löwdin's projections of the states", "program": "our DFT code", "known_error": "In our tests on 61 crystals, our DFT code and VASP agreed within 0.05 eV on a centre and 1 point on a share nine times in ten, but another choice of orbitals often changes a share by 10 to 60% of itself, and typically moves a centre by 0.1 eV, or by 0.3 for an early metal's d and 0.7 for a metal's p."}, "notes": ["Our DFT code projects the states on free atoms' orbitals, made orthogonal by Löwdin's method, and our own script averages over energy, so counts and shares are approximate.", "A shell's centre is the mean energy of the middle 80% of its filled states, over all its element's atoms, and its marks are the means around their 10% and 90% points. Its count includes its share of the bonds, so a formally empty shell has one too.", "Energies are from the Fermi level, and states are counted down to −12 eV, or −17 for Ta 5d. A shell may have gaps between its marks, so its centre is a mean and needn't be a level. Weight in a distant band can pull a mark far out, and the centre too.", "Densities of states are of both spins, and are converged to about 5%, except beside narrow peaks and in dips. Those at the Fermi level are averaged over about 0.1 eV, so beside a steep edge they take in its tail.", "The rest of the states lies in shells that aren't named, such as most elements' outer s, or in no orbital, as between the atoms. Most metals' empty p shells aren't projected on, so their neighbours' counts and shares take in part of that weight.", "These states are calculated without spin–orbit coupling, which would split Ta 5d."], "values": {"filled_shells": {"Ta 5d": {"electrons_per_atom": 4.0, "centre_eV": -2.26, "lower_mark_eV": -4.6, "upper_mark_eV": -0.5}, "Co 3d": {"electrons_per_atom": 7.8, "centre_eV": -2.22, "lower_mark_eV": -3.9, "upper_mark_eV": -0.9}, "Ni 3d": {"electrons_per_atom": 8.7, "centre_eV": -2.89, "lower_mark_eV": -4.2, "upper_mark_eV": -1.3}}, "states_at_the_fermi_level_per_eV_per_atom": 0.96, "mean_states_per_eV_per_atom_in_ranges_from_the_fermi_level": {"−1.5 to 0 eV": 1.14, "−0.3 to 0 eV": 0.79, "0 to 0.3 eV": 0.9, "0 to 1.5 eV": 0.82}, "shares_at_the_fermi_level_percent": {"Ta 5d": 64, "Co 3d": 10, "Ni 3d": 6, "the rest": 19}, "states_at_the_fermi_level_per_eV_per_atom_of_its_element": {"Ta 5d": 0.93, "Co 3d": 0.6, "Ni 3d": 0.35}}, "structure": {"cell": {"a": 6.134, "c": 4.902}, "sites": [["Ta", "8j", 0.1602, 0.6602, 0.25], ["Co", "2a", 0, 0, 0], ["Ni", "2b", 0, 0, 0.5]], "relaxed_in": "r²SCAN", "starting_structure": "a calculated one from the Materials Project"}, "ground_state": {"method": "r²SCAN", "program": "our DFT code", "energy_above_hull_meV_per_atom": 0, "magnetic_order": "none"}, "notes_on_the_results": {"notes": ["Within 1.5 eV of the Fermi level the density of states, per eV and atom and averaged over about 0.1 eV, is highest (1.56) at −0.95 eV. Within 1.5 eV of the Fermi level it is lowest (0.64) at +0.70 eV."]}, "run_times": {"this_property": ["Our DFT code, r²SCAN single point with density of states (6 atoms, 9×9×9 k-mesh, 17×17×17 k-mesh for the density of states): 20 s on 16 vCPUs (AMD EPYC)."]}}